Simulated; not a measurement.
{"formula": "UN", "space_group": "R-3m", "property": "optical response and colour of a metal", "method": {"name": "r²SCAN", "program": "dft", "known_error": "In our tests on 21 metals, its reflectance near 633 nm missed the measured one by 4 percentage points in the median, but by 19 to 28 in copper, TiN and AuAl₂, and in an earlier test by 38 in VN."}, "notes": ["The spectrum is that of independent particles, without local fields or spin–orbit coupling. The free electrons' damping isn't calculated, but taken as 0.1 eV. The transitions between bands are smeared by 0.1 eV, and their lifetimes, which would smooth peaks and dips, are left out.", "A reflectance is a flat surface's at normal incidence, and the colour is that of its mirror reflection in daylight. They and ε are means over polarisations. The film is free-standing and has that mean ε, and the sunlight is AM1.5G. The sphere is far smaller than the wavelength, and a value for a range is a mean over photon energy. The dip is the lowest clear local minimum from 390 to 750 nm, and its place is only rough.", "These are the figures of the magnetic order that is given, and can change much with that order. The plasma energy and colour can be far off if the moments are false. Correlation, which makes the electrons of a narrow f band heavier, is left out, so the real plasma energies are probably lower. r²SCAN misplaces the f levels of uranium, so the transitions from or to them are unreliable.", "The lowest plasmon is taken as the first energy at which ε₁ rises through zero with an ε₂ under 2, or under 5 if that zero is sharp. The strongest peak of energy loss can lie far higher. Over 8 eV ε₁ often grazes zero, so the plasmon can be many eV wide, and another zero could have counted. Its energy hasn't been tested against measurement.", "The remaining notes are on the crystal's structure and ground state.", "DFT can miss strong correlation in the 5f bands of uranium, so the real states at the Fermi level may be quite different.", "r²SCAN can give a metal moments that are too large, or that the real one lacks, and can choose the wrong order."], "caution": "The crystal's structure or ground state is in some doubt; see the notes after the results.", "structure": {"cell": {"a": 3.412, "c": 8.805}, "sites": [["U", "3a", 0, 0, 0], ["N", "3b", 0, 0, 0.5]], "relaxed_in": "r²SCAN", "starting_structure": "a measured one from the Crystallography Open Database"}, "values": {"unscreened_plasma_energy_of_free_electrons_eV": 3.57, "least_unscreened_plasma_energy_over_polarisations_eV": 3.14, "polarisation_of_plasmon_and_onset": "along c", "lowest_plasmon_eV": 16.4, "interband_onset_eV": null, "reflectance_percent": {"450 nm": 41, "550 nm": 52, "633 nm": 46, "650 nm": 45}, "permittivity_at_633_nm": {"ε1": 6.6, "ε2": 21}, "dip_in_reflectance": {"wavelength_nm": 670, "reflectance_percent": 44}, "interband_ε2": {"0.5 eV": 27, "0.75 eV": 24, "1 eV": 25, "1.25 eV": 20, "1.5 eV": 17, "2 eV": 22, "3 eV": 6.5, "5 eV": 9.7}, "colour_CIELAB": {"L*": 76, "a*": -7, "b*": 9, "C*": 12}, "sunlight_absorbed_by_an_opaque_piece_percent": 50, "daylight_through_a_10_nm_film_percent": 26, "width_of_hyperbolic_range_eV": 0.0, "absorption_of_a_small_sphere_in_water_um2_per_um3": {"400 to 700 nm": 20, "700 to 1350 nm": 7.7}, "mean_interband_ε2_from_800_to_2500_nm": 23}, "ground_state": {"method": "r²SCAN", "program": "dft", "energy_above_hull_meV_per_atom": 0, "magnetic_order": "antiferromagnetic"}, "notes_on_the_results": {"notes": ["The free electrons' plasma energy is 3.57 eV (3.1 across c and 4.3 along c). The plasmon is given for light polarised along c, where the crystal conducts best. That polarisation's ε₁ first rises through zero at 1.82 eV, but with an ε₂ of 4.9 that is too damped to count as a plasmon. With such a loss a zero counts only if its width is under a fifth of its energy, and this one's width is 0.43 eV. The lowest zero that is sharp, or has little loss, is the plasmon at 16.40 eV.", "Up to 8 eV, the mean ε₂ of the transitions between bands has local peaks of 22 at 2.0 eV and 14 at 4.7 eV. For light polarised along c, the ε₂ of the transitions between bands is already over 1 at 0.3 eV, the lowest energy that is looked at, so no onset is given. A clear window, in which it stays under 1 just above the plasmon, is looked for only where the plasmon lies under 5 eV.", "At 633 nm, by axis, ε is 8.8 + 29i across c and 2.4 + 5.3i along c. Depending on the polarisation, it reflects 56% across c and 26% along c, a contrast of 30 points.", "Between 0.5 and 5 eV, a small sphere of it in water absorbs with its most prominent peak at 3.12 eV, where its cross-section for each volume is 37 μm² per μm³ and ε is −0.63 + 5.5i for the polarisation that absorbs most. By 5 eV that cross-section has risen further, to 47. The sphere's plasmon needs ε₁ near −3.5 and a small ε₂.", "From 0.56 eV to 1.81 eV, ε₁ is negative for one polarisation and positive for another, and that is the widest of several such stretches. But to count as hyperbolic it has to be larger in size than ε₂ in both, and no such range is 0.05 eV wide. Within that stretch it comes nearest at 1.68 eV, where ε is 9.7 + 19i across c and −3.2 + 6.3i along c.", "The remaining notes are on the crystal's structure and ground state.", "The crystal's relaxation began in space group Fm-3m with 2 atoms in the primitive cell, and didn't keep that symmetry.", "A partly filled 5f shell has several states in r²SCAN, and a calculation can end in one that is up to 0.1 eV per atom above the lowest, with another gap and another ranking of the magnetic orders. In our tests, r²SCAN's volumes for metals with moments on uranium ran from 4% too small to 7% too large. An order of the 5f electrons can distort a crystal far more here than it really does: in our tests it strained a cubic one by 3.5%. In our tests against measurement, r²SCAN bound U₂N₃ too strongly, by 0.12 to 0.15 eV per atom, though it had UN's formation energy right.", "The ground state's moments on uranium are the spins alone, without the orbital moments that spin–orbit coupling brings. The real moments on uranium, and their order, may be quite different, and in many such metals they vanish.", "Against the structure on which the magnetic orders were first compared, the lowest one's relaxation strains the crystal by up to 4.0%.", "Spin–orbit coupling takes the ground state's density of states at the Fermi level from 0.60 to 0.73 per eV per atom."]}, "run_times": {"this_property": ["r²SCAN single point with independent-particle optics (4 atoms, 4,000 k-points, 43 empty bands, spin-polarised): 4.6 min on 16 vCPUs (AMD EPYC)."]}}